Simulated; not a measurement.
{"formula": "TiS3", "space_group": "P2_1/m", "property": "point defect", "of": {"defect": "interstitial H"}, "method": {"name": "r²SCAN+rVV10 supercell at one k-point, searched from several starting structures in PBEsol, corrected for its size, and set against HSE06's band edges", "program": "VASP 6.6.1, with our DFT code for the band edges and the permittivity, and pydefect 0.10.1 for the correction", "known_error": "Hydrogen's levels were 0.07 eV from measured ones on average in eight semiconductors; formation energies were 0.5 eV off for Schottky and Frenkel pairs, nearly all in halides, and a like calculation of neutral oxygen vacancies was 0.8 eV off."}, "notes": ["Charges from +1 to −1 were calculated, in a supercell of 48 atoms whose images lie 9.6 Å apart. There, at one mean-value k-point, away from Γ, VASP relaxed twelve defect structures with PBEsol, and then, with r²SCAN+rVV10, the best at each charge that the defect held. A relaxation stops, often at its first step in the second functional, once it is predicted to gain under 4 meV more in the first or 8 meV in the second, and that gain is counted. One that runs out of steps may have up to 50 meV left. The size correction (after Kumagai and Oba) uses a static permittivity of 7 to 21 by axis, from our DFT code's perturbation theory with r²SCAN. That functional gives this crystal a direct gap of only 0.52 eV, so the permittivity is a rough one, from a coarse k-mesh that avoids the points of high symmetry.", "H₂ is taken as no richer than at 1000 K and 1 bar, and all else is at 0 K. Steam and hydrogen's other gaseous compounds are counted only as solids at 0 K, so in a crystal that hydrogen reduces easily the true formation energy is higher.", "Only its likeliest places were calculated, so a lower one may have been missed. Only the nearest neighbours are listed, so longer bonds may be left out."], "caution": "The crystal's structure or ground state is in some doubt; see the notes after the results.", "structure": {"cell": {"a": 4.996, "b": 3.403, "c": 8.818, "beta": 97.44}, "sites": [["Ti", "2e", 0.2155, 0.25, 0.3476], ["S", "2e", 0.0293, 0.25, 0.822], ["S", "2e", 0.6227, 0.25, 0.8254], ["S", "2e", 0.7381, 0.25, 0.4498]], "relaxed_in": "r²SCAN+rVV10", "starting_structure": "a measured one from the Crystallography Open Database"}, "values": {"host_band_gap_eV": 1.09, "stable_charges": [1, 0], "transition_levels": [{"charges": "+1/0", "above_valence_band_eV": 1.0, "below_conduction_band_eV": 0.08, "kind": "shallow donor"}], "formation_energy_with_fermi_level_at_valence_band_top_eV": {"+1": 0.82, "0": 1.82}, "formation_energy_with_fermi_level_in_mid_gap_eV": 1.36, "growth_for_these_energies": {"favours_the_defect": "most", "chemical_potentials_from_elements_at_0_K_eV": {"H": -0.71}, "in_equilibrium_with": ["H₂ gas at 1000 K and 1 bar"]}}, "ground_state": {"method": "r²SCAN+rVV10", "program": "our DFT code", "energy_above_hull_meV_per_atom": 0, "magnetic_order": "none"}, "notes_on_the_results": {"notes": ["Aligned by the mean electrostatic potential, HSE06's valence-band top lies 0.25 eV below r²SCAN+rVV10's, and its conduction-band bottom 0.35 eV above r²SCAN+rVV10's, whose gap is 0.48 eV with the supercell's settings. Unless it is said below, a deep level stays put while those edges move, so its depth changes by that edge's shift.", "The level (+1/0) is shallow: no deeper state of its electron was found by a search that began in PBEsol, and a hydrogen-like model with a calculated band mass of 0.86 free-electron masses binds it by roughly 0.085 eV.", "At a charge of +1, it has 1 S at 1.37 Å.", "The remaining notes are on the crystal's structure and ground state.", "Learned potentials relaxed some other structures of this formula and put them higher, and DFT didn't calculate them, so one may still be lower.", "In r²SCAN+rVV10, a gap as narrow as this crystal's is often half the real one, or less."]}, "run_times": {"this_property": ["Our DFT code, r²SCAN single point, 2 runs (8 atoms): 4 s (72 k-points) and 7 s (288 k-points) on 4 vCPUs.", "Our DFT code, r²SCAN single point with band energies, 4 runs (8 atoms, 150 k-points): from 5 s (bands at 4 k-points) to 11 s (bands at 244 k-points) on 4 vCPUs, summing to 31 s.", "Our DFT code, HSE06 single point with band energies (8 atoms, 120 k-points, bands at 2 k-points): 48 s on 16 vCPUs (AMD EPYC).", "Our DFT code, r²SCAN DFPT permittivity and Born charges with their ground state (8 atoms, 70 k-points): 3.3 min on 4 vCPUs (Intel Xeon 6975P-C).", "Our DFT code, r²SCAN DFPT Γ-point phonons with their ground state (8 atoms, 70 k-points): 9.9 min on 4 vCPUs (Intel Xeon 6975P-C).", "pydefect, finite-size charge corrections, 12 runs: 2 to 3 s each on 4 vCPUs (AMD EPYC), summing to 25 s.", "Its runs, timed or not, include those on the perfect crystal, and any on an element, but not those behind its hull of competing phases."]}}